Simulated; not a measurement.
{"formula": "Ba4RhBi", "space_group": "C2/c", "property": "electric field gradients and quadrupole couplings", "method": {"name": "r²SCAN", "program": "dft", "known_error": "These runs use the DFT code's usual PAW data, as the ground state did."}, "notes": ["Spin–orbit coupling is left out, which can move the gradients at and beside Bi. In our tests it moved some heavy elements' by next to nothing, and Bi's in Bi₂Se₃ by over half.", "The gradients are those of the magnetic state, whose order, uneven filling of the orbitals or slight distortion can give a site a gradient or an asymmetry that the structure's symmetry forbids. Where it makes a site's atoms differ, the largest is given. An NQR line leaves out the hyperfine field of that order, which would split it.", "The remaining notes are on the crystal's structure and ground state.", "r²SCAN can give a metal moments that are too large, or that the real one lacks, and can choose the wrong order."], "caution": "Some of these results are doubtful; see the notes after them.", "structure": {"cell": {"a": 10.459, "b": 15.336, "c": 7.632, "beta": 123.04}, "sites": [["Ba", "8f", 0.113, 0.172, 0.0827], ["Ba", "8f", 0.2283, 0.4439, 0.3022], ["Rh", "4e", 0, 0.9973, 0.25], ["Bi", "4e", 0, 0.633, 0.25]], "relaxed_in": "r²SCAN", "starting_structure": "a calculated one from the Alexandria database"}, "values": {"sites": {"Ba1": {"Vzz_1e21_V_per_m2": -4.0, "asymmetry": 0.84, "isotope": "137Ba", "quadrupole_coupling_size_MHz": 22.8, "highest_NQR_line_MHz": 12.7}, "Ba2": {"Vzz_1e21_V_per_m2": -8.53, "asymmetry": 0.78, "isotope": "137Ba", "quadrupole_coupling_size_MHz": 48.7, "highest_NQR_line_MHz": 26.7}, "Rh": {"Vzz_1e21_V_per_m2": 6.21, "asymmetry": 0.15}, "Bi": {"Vzz_1e21_V_per_m2": 16.0, "asymmetry": 0.62, "Vzz_axis": "at 71° to its shortest bond (to Ba)", "isotope": "209Bi", "quadrupole_coupling_size_MHz": 164, "highest_NQR_line_MHz": 26.4}}}, "ground_state": {"method": "r²SCAN", "program": "dft", "energy_above_hull_meV_per_atom": 97, "magnetic_order": "ferromagnetic", "kind_of_order_is_decided_in_this_method": false}, "notes_on_the_results": {"notes": ["The gradients are for atoms at rest. Vzz is the tensor's principal value of largest size. A coupling is the size of eQVzz/h, for the isotope's tabulated quadrupole moment Q (Stone, IAEA, INDC(NDS)-0833, 2021, and for Bi arXiv:2503.19488). A site's number counts its element's sites in the structure's order.", "At Ba1, Ba2 and Rh, a coarser mesh of k-points may change the gradient by up to a quarter, or by 0.04 × 10²¹ V/m² where it is small.", "Where the asymmetry is near 1, Vzz's sign and axis say little.", "The remaining notes are on the crystal's structure and ground state.", "The magnetic order is undecided, since no order with opposed spins was tried."]}, "run_times": {"this_property": ["r²SCAN single point with electric field gradients (12 atoms, 360 k-points, spin-polarised): 2.6 min on 16 vCPUs (Intel Xeon).", "r²SCAN single point with electric field gradients on a coarser k-mesh as a check (12 atoms, 192 k-points, spin-polarised): 3.3 min on 16 vCPUs (Intel Xeon).", "Together these used 94 vCPU-minutes."]}}